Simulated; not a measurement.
{"formula": "PbGaO(BO3)", "space_group": "Pnma", "property": "large polarons", "method": {"name": "r²SCAN, by Fröhlich's model and Feynman's solution of it, from the band masses, the Born charges and the vibrations at Γ", "program": "dft", "known_error": "In our tests on six simple semiconductors and halides, the electrons' coupling lay within 20% of the value that follows from measurements in five (listed by Devreese, arXiv:cond-mat/0004497) and was half of it in CuCl (whose measured phonon we took from memory), and holes, edges of d or f bands and compounds of Pb, Bi or Po weren't tested."}, "notes": ["Spin–orbit coupling is left out. Where an edge is made of the levels of Pb, other than s levels, it can change that carrier's mass severalfold, and the other values change with the mass.", "Masses are in electron masses, at the polar phonons' energy from each band edge, and α is the Fröhlich coupling. The model leaves out short-range forces, which can trap a carrier whatever its α.", "Here k is in the reciprocal vectors of the cell that is given.", "The remaining notes are on the crystal's structure and ground state.", "The gap in r²SCAN is typically 20 to 30% too narrow, by our tests.", "With spin–orbit coupling a gap in r²SCAN is usually too narrow, so it needn't be nearer the real one than the gap without."], "caution": "Some of these results are doubtful; see the notes after them.", "structure": {"cell": {"a": 7.093, "b": 5.902, "c": 8.223}, "sites": [["Pb", "4c", 0.0692, 0.25, 0.3599], ["Ga", "4a", 0, 0, 0], ["B", "4c", 0.2761, 0.25, 0.7634], ["O", "4c", 0.1748, 0.25, 0.9063], ["O", "4c", 0.4004, 0.25, 0.3845], ["O", "8d", 0.1716, 0.5474, 0.1924]], "relaxed_in": "r²SCAN", "starting_structure": "a measured one from the Crystallography Open Database"}, "values": {"electron_frohlich_coupling": 2.64, "electron_polaron_binding_meV": 151, "electron_polaron_mass_m_e": 1.5, "hole_frohlich_coupling": 4.83, "hole_polaron_binding_meV": 288, "hole_polaron_mass_m_e": null, "mean_longitudinal_polar_phonon_meV": 56}, "ground_state": {"method": "r²SCAN", "program": "dft", "energy_above_hull_meV_per_atom": 0, "magnetic_order": "none"}, "notes_on_the_results": {"notes": ["ε∞ is 4.05 and ε₀ is 12.5, and 1/ε∞ − 1/ε₀, as a mean over directions, is 0.166. The longitudinal polar modes that screen most lie between 18 and 162 meV. One mean stands for them only roughly.", "Electrons, at a point near k = (0, 0.27, 0.25): the conductivity mass is 0.79, and α uses ⟨√m⟩² = 0.90. Summed over the polar modes, α is 2.64, and with a mean phonon of 55 meV the length √(ħ/2mω) is 8.8 Å. The polaron is bound by 151 meV, and its mass is 1.5. With the band's anisotropy, the coupling is taken to add to the polaron's mass as α = 2.98 would in a round band. By direction and band, the masses run from about 0.42 to 1.9 or more, so one mass stands for them only roughly.", "Holes, at Γ: the conductivity mass is 2.5, and α uses ⟨√m⟩² = 3.0. Summed over the polar modes, α is 4.83, and with a mean phonon of 56 meV the length √(ħ/2mω) is 4.8 Å. The polaron is bound by 288 meV, and its mass is 18. With the band's anisotropy, the coupling is taken to add to the polaron's mass as α = 6.04 would in a round band. By direction and band, the masses run from about 1.0 to 5.6 or more, so one mass stands for them only roughly. The polaron's mass counts as no value, since at so strong a coupling it rises steeply with any error in α, and the carrier may trap itself."]}, "run_times": {"this_property": ["r²SCAN DFPT Γ-point phonons, permittivity and Born charges with their ground state (28 atoms, 36 k-points, further k-points of its own for the field's response): 65 s on 16 vCPUs (AMD EPYC).", "r²SCAN single point with band energies, 2 runs (28 atoms, 36 k-points): 13 s (bands at 56 k-points) and 21 s (bands at 204 k-points) on 16 vCPUs (AMD EPYC).", "r²SCAN single point with band energies (28 atoms, 36 k-points, bands at 1 k-point): 13 s on 4 vCPUs (AMD EPYC).", "Together these used 27 vCPU-minutes."]}}